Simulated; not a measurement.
{"formula": "Ca5SnCl12", "space_group": "C2/m", "property": "Bader charges", "method": {"name": "r²SCAN+rVV10, with Bader's analysis of the density", "program": "our DFT code", "known_error": "In our tests on over 100 crystals, our DFT code's and VASP's mean charges of an element differed by 0.01 e in the median, and by about 0.3 e at most, in perchlorates, where our DFT code's match a calculation with all the electrons."}, "notes": ["A Bader charge is not an oxidation state: in a salt it's usually smaller, and in an alloy it also counts how the atoms share the space.", "Our own script averages the atoms' charges, and gives any maximum of the density on a bond between two like atoms of a non-metal or metalloid to those atoms.", "The values leave out spin–orbit coupling.", "The remaining notes are on the crystal's structure and ground state.", "The gap of a halide in r²SCAN+rVV10 is typically 25 to 35% too narrow, by our tests."], "structure": {"cell": {"a": 7.134, "b": 12.357, "c": 11.571, "beta": 78.14}, "sites": [["Ca", "2a", 0, 0, 0], ["Ca", "4g", 0, 0.3333, 0], ["Ca", "4h", 0, 0.1667, 0.5], ["Sn", "2d", 0, 0.5, 0.5], ["Cl", "4i", 0.1133, 0, 0.6258], ["Cl", "4i", 0.2934, 0, 0.1215], ["Cl", "8j", 0.2074, 0.1664, 0.8786], ["Cl", "8j", 0.1304, 0.3276, 0.6258]], "relaxed_in": "r²SCAN+rVV10", "starting_structure": "a calculated one from the Alexandria database"}, "values": {"mean_charges_e": {"Ca": 1.6, "Sn": 1.34, "Cl": -0.78}, "mean_basin_volumes_Å3": {"Ca": 13.3, "Sn": 22.6, "Cl": 33.8}}, "ground_state": {"method": "r²SCAN+rVV10", "program": "our DFT code", "energy_above_hull_meV_per_atom": 39, "magnetic_order": "none"}, "run_times": {"this_property": ["Our DFT code, r²SCAN+rVV10 single point with Bader charges (18 atoms, 81 k-points): 9 s on 16 vCPUs (AMD EPYC)."]}}